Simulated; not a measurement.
{"formula": "V3Mo3Fe", "space_group": "P2_1/m", "property": "magnetic ground state among collinear orders", "method": {"name": "r²SCAN", "program": "dft", "known_error": "On metals of V to Ni other than oxides and halides in our tests, it told rightly whether a magnet has a net moment or is an antiferromagnet in 82 of 96, made strong magnets' net moments 14% too large on average, and gave moments to 13 of 22 that have no magnetic order. Its competing phases and elements may have used any of our builds. Put on one zero, their energies agreed within 0.13 meV per atom in nine of ten, but about one magnetic run in fifty ended in another state."}, "notes": ["The moments are spins alone, and a site's is that within a sphere whose radius is about 0.4 of its atom's shortest bond.", "A label such as V1 counts that element's sites, in the structure's order.", "r²SCAN puts the magnetic metals Cr, Fe and Co too low in energy beside many of their compounds, so one that has been made can seem unstable, most of all where that element is among its competing phases.", "Plain r²SCAN's moments in the antiferromagnetic metals that we tested were about right where the measured ones are large, but 1 to 2 μB too high where those are about 2 μB or less. Plain r²SCAN also gives moments, small or large, to many metals that have no magnetic order."], "caution": "Some of these results are doubtful; see the notes after them.", "values": {"magnetic_order": "antiferromagnetic", "kind_of_order_is_decided_in_this_method": true, "net_moment_μB_per_formula_unit": 0.0, "site_moments_μB": {"V1": [0.76, -0.76], "V2": [0.79, -0.79], "V3": [0.8, -0.8], "Mo1": [0.19, -0.19], "Mo2": [0.3, -0.3], "Mo3": [0.22, -0.22], "Fe": [2.32, -2.32]}, "list_of_orders": [{"order": "the ground state's order (spins opposed in all of the Fe–V2 pairs at 2.60 Å, all at 2.64 Å, none at 4.28 Å and all of the Fe–Fe pairs at 5.10 Å)", "energy_meV_per_magnetic_atom": -5.2}, {"order": "spins opposed in all of the Fe–V2 pairs at 2.60 Å, all at 2.64 Å, none at 4.28 Å and none of the Fe–Fe pairs at 5.10 Å", "energy_meV_per_magnetic_atom": -1.9}, {"order": "parallel spins on Fe with V2 and V3 opposed", "energy_meV_per_magnetic_atom": 0}]}, "structure": {"cell": {"a": 6.632, "b": 4.296, "c": 7.454, "beta": 112.02}, "sites": [["V", "2e", 0.0726, 0.25, 0.105], ["V", "2e", 0.6438, 0.25, 0.9668], ["V", "2e", 0.9275, 0.25, 0.3888], ["Mo", "2e", 0.3505, 0.25, 0.5356], ["Mo", "2e", 0.502, 0.25, 0.2412], ["Mo", "2e", 0.7937, 0.25, 0.6836], ["Fe", "2e", 0.2111, 0.25, 0.8244]], "relaxed_in": "r²SCAN", "starting_structure": "a calculated one from the Alexandria database"}, "ground_state": {"method": "r²SCAN", "program": "dft", "energy_above_hull_meV_per_atom": 102}, "notes_on_the_results": {"notes": ["By their coarse meshes of k-points, the list's energies can be several meV off.", "Spins are opposed in all of the Fe–V1 pairs at 2.58 Å and in all of the Fe–V2 pairs at 2.62 Å.", "This is the lowest state found from 19 collinear starts. The list's distances and energies, per V or Fe atom, are from rougher runs with fewer k-points, on the structure relaxed from parallel spins. With the two compared states relaxed and with the full k-points, this state lies 6.4 meV per V or Fe atom below the state whose large Fe spins are parallel. The list leaves out further states, from +0.9 up."]}}